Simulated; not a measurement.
{"formula": "BaHfSi3O9", "space_group": "P-6c2", "property": "vacancy", "of": {"defect": "Si vacancy", "charge": 0}, "method": {"name": "r²SCAN supercell, relaxed in a fixed cell", "program": "dft", "known_error": "In 25 pure metals the vacancy's energy was 0.3 eV from the measured one on average and up to 1.1 eV off, and five vacancies other than O's in compounds with a gap were 0.2 to 1.1 eV too low; no alloy or metallic compound was checked, and of magnetic compounds only two oxides, whose O vacancies were 0.3 and 0.9 eV too high."}, "notes": ["Those differ slightly, which adds to the error of any difference between the runs, and can by itself fail a check.", "It is in a supercell of 84 atoms that repeats every 10.0 Å.", "In the compound the chemical potential of Si is at most its element's, and wherever it is lower, the vacancy costs less by as much.", "Only the neutral defect was calculated, though in a crystal with a gap a charged one may cost less.", "The values leave out spin–orbit coupling.", "The remaining notes are on the crystal's structure and ground state.", "The gap in r²SCAN is typically 20 to 30% too narrow, by our tests."], "caution": "Some of these results are doubtful; see the notes after them.", "structure": {"cell": {"a": 6.772, "c": 10.021}, "sites": [["Ba", "2a", 0, 0, 0], ["Hf", "2c", "1/3", "2/3", 0], ["Si", "6k", 0.4443, 0.0529, 0.25], ["O", "6k", 0.4202, 0.2827, 0.25], ["O", "12l", 0.0869, 0.4081, 0.1165]], "relaxed_in": "r²SCAN", "starting_structure": "a calculated one from the Materials Project"}, "values": {"formation_energy_with_its_atom_put_in_its_element_eV": 13.26, "the_same_with_no_atom_moved_eV": 16.46, "element_as": "Si (space group Fd-3m)", "change_of_net_moment_muB": 2.0}, "ground_state": {"method": "r²SCAN", "program": "dft", "energy_above_hull_meV_per_atom": 0, "magnetic_order": "none"}, "notes_on_the_results": {"notes": ["Relaxing moves the nearest atoms: 4 O by between 0.97 Å inwards and 0.91 Å outwards. That counts only the distance from the site, and the whole move is up to 1.53 Å. The distances that shorten by 0.4 Å or more, to under 3.6 Å, are 1 O–O from 2.68 to 1.24 Å, 2 Ba–O from 3.55 to 2.68 Å, 1 Ba–O from 3.55 to 2.79 Å, 2 Ba–Si from 3.79 to 3.38 Å, 1 Hf–O from 4.21 to 3.20 Å, 1 O–Si from 3.63 to 3.07 Å and 8 more, which may include new bonds. One further O atom moves by 0.7 Å.", "The crystal's gap in r²SCAN is 5.34 eV, and the vacancy leaves 4.0 electrons in it, about 0.4 eV above the valence band, and 2.0 empty states in it, about 2.0 eV above the valence band. Further filled levels lie up to about 0.3 eV above the valence band.", "Many real oxides, nitrides and halides trap a hole on one or two anions beside a cation's vacancy, and a functional without exact exchange tends to spread it. So such a vacancy's empty levels may lie much deeper in the gap, and nothing here shows that it is a shallow acceptor.", "A learned potential (PET-OMat) gave DFT its first guess. It also pushed the atoms around this vacancy to look for other minima, and the lowest that it reached in that way led DFT to a higher form. Nine further starting structures for DFT had a new bond or two between the vacancy's anions, or one anion moved into the empty site. Those gave no clearly lower form. Each guess in which two O had paired was also relaxed with spin on them from its first step. That gave the lowest form. Such a search can miss a still lower form. Also relaxed: the same site from a pushed guess, 0.13 eV higher (its largest move is O's 1.64 Å, its shortest new contact is O–O at 1.41 Å and its highest filled level lies about 1.1 eV above the valence band); the same site from the undistorted crystal, 0.19 eV higher (its largest move is O's 1.05 Å, its shortest new contact is O–O at 1.21 Å and its highest filled level lies about 0.7 eV above the valence band); the same site from a starting structure with an anion in the empty site, 0.44 eV higher (its largest move is O's 1.89 Å, its shortest new contact is O–O at 1.40 Å and its highest filled level lies about 1.2 eV above the valence band); the same site from a starting structure with bonded anions, 0.96 eV higher; the same site from a starting structure with bonded anions, 1.12 eV higher; the same site from a starting structure with an anion in the empty site, 1.46 eV higher; the same site from a starting structure with an anion in the empty site, 1.48 eV higher; the same site from a starting structure with bonded anions, 1.66 eV higher. Part of that comparison is only on the relaxation's coarser k-points."]}, "run_times": {"this_property": ["The learned potential PET-OMat, relaxations of a supercell with a vacancy (83 atoms, 1 defect position): 2.3 min on 16 vCPUs (AMD EPYC).", "r²SCAN relaxation in a fixed cell, 13 runs (83 atoms, 2×2×2 k-mesh): from 41 s (7 steps) to 2.0 min (23 steps) on 16 vCPUs, summing to 18 min.", "r²SCAN single point, 28 runs (83 atoms): from 26 s (2×2×2 k-mesh) to 2.4 min (2×2×2 k-mesh, spin-polarised) on 16 vCPUs, summing to 26 min.", "r²SCAN single point, 2 runs (28 atoms): 17 s (24 k-points) and 28 s (81 k-points) on 4 vCPUs (AMD EPYC).", "r²SCAN relaxation in a fixed cell, 3 runs (2×2×2 k-mesh): from 93 s (84 atoms, 6 steps) to 3.2 min (83 atoms, spin-polarised, 14 steps) on 16 vCPUs (Intel Xeon), summing to 7.5 min.", "r²SCAN single point, 3 runs (83 atoms, 2×2×2 k-mesh, spin-polarised): 3.5 to 8.4 min each on 4 vCPUs (Intel Xeon), summing to 16 min.", "r²SCAN single point (83 atoms, 3×3×3 k-mesh, spin-polarised): 5.4 min on 16 vCPUs (Intel Xeon).", "r²SCAN single point (83 atoms, 2×2×2 k-mesh, spin-polarised): 4.2 min on 16 vCPUs (Intel Xeon).", "Together these used 18 vCPU-hours.", "Its runs, timed or not, include those on the perfect crystal, but not any shared ones behind its element's energy."]}}